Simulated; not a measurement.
{"formula": "Pb4O(PO4)2", "space_group": "P2_1/c", "property": "relaxed structure and formation energy", "method": {"name": "r²SCAN", "program": "dft", "known_error": "On oxides and halides in our tests, it missed measured formation enthalpies by 0.07 eV per atom and volumes by 1% on average. Its competing phases and elements may have used any of our builds. Put on one zero, their energies agreed within 0.13 meV per atom in nine of ten, but about one magnetic run in fifty ended in another state."}, "notes": ["A learned potential took the relaxation's first steps, and DFT finished it. No distortion of lower symmetry was looked for, except any that an order of spins or orbitals brings, so the crystal may be unstable against one.", "The values with spin–orbit coupling rest on a further run, with no atom moved. All the others leave it out. In our tests on four compounds of Pb, formation energies lay 0.12 eV per atom below measured enthalpies on average without the coupling, and 0.03 below with it.", "The hull is built from a list of measured and predicted phases of these elements, in the same method. Most of those were relaxed by a learned potential and then loosely by DFT, which in a few left the potential's cell as it was.", "Without spin–orbit coupling, which lowers free atoms of Tl, Pb, Bi and Po, the cohesive energy is too high.", "A label such as Pb1 counts that element's sites, in the structure's order.", "The formation energy is relative to fcc Pb, black P (measured enthalpies usually start from red P or else from white P, which lies higher) and O₂ molecules.", "Our list of phases has no other structure of this formula, so none was compared.", "The gap in r²SCAN is typically 20 to 30% too narrow, by our tests.", "With spin–orbit coupling a gap in r²SCAN is usually too narrow, so it needn't be nearer the real one than the gap without."], "caution": "Some of these results are doubtful; see the notes after them.", "structure": {"cell": {"a": 9.498, "b": 7.172, "c": 14.604, "beta": 104.48}, "sites": [["Pb", "4e", 0.0355, 0.1998, 0.3516], ["Pb", "4e", 0.2827, 0.5138, 0.6123], ["Pb", "4e", 0.3144, 0.5027, 0.0849], ["Pb", "4e", 0.3263, 0.7281, 0.3315], ["P", "4e", 0.0324, 0.7065, 0.4028], ["P", "4e", 0.3689, 0.2338, 0.8136], ["O", "4e", 0.0279, 0.005, 0.11], ["O", "4e", 0.0669, 0.7254, 0.8089], ["O", "4e", 0.0801, 0.1684, 0.5702], ["O", "4e", 0.1805, 0.7149, 0.4762], ["O", "4e", 0.2322, 0.7111, 0.1735], ["O", "4e", 0.2544, 0.1016, 0.838], ["O", "4e", 0.2932, 0.0779, 0.2811], ["O", "4e", 0.4277, 0.1438, 0.7336], ["O", "4e", 0.5009, 0.7409, 0.0999]], "relaxed_in": "r²SCAN", "before_relaxation": {"source": "a measured one from the Crystallography Open Database", "space_group": "P2_1/c", "cell": {"a": 9.489, "b": 7.14, "c": 14.408, "beta": 104.55}, "sites": [["Pb", "4e", 0.0337, 0.1995, 0.3534], ["Pb", "4e", 0.2838, 0.5113, 0.6116], ["Pb", "4e", 0.3163, 0.5026, 0.0854], ["Pb", "4e", 0.3294, 0.729, 0.3331], ["P", "4e", 0.031, 0.7093, 0.4016], ["P", "4e", 0.3702, 0.2311, 0.8193], ["O", "4e", 0.0298, 0.0075, 0.1109], ["O", "4e", 0.0687, 0.724, 0.807], ["O", "4e", 0.0802, 0.1654, 0.5712], ["O", "4e", 0.1789, 0.7198, 0.4778], ["O", "4e", 0.2384, 0.714, 0.174], ["O", "4e", 0.2549, 0.1012, 0.8446], ["O", "4e", 0.2954, 0.0813, 0.2845], ["O", "4e", 0.4308, 0.1371, 0.7402], ["O", "4e", 0.4984, 0.7397, 0.0926]]}}, "values": {"formation_energy_eV_per_atom": -1.965, "energy_above_hull_meV_per_atom": 0, "cohesive_energy_eV_per_atom": 4.87, "band_gap_eV": 3.71, "gap_is_direct": false, "least_direct_gap_eV": 3.9, "density_g_per_cm3": 7.14, "volume_Å3_per_atom": 16.05, "magnetic_order": "none", "formation_energy_with_spin_orbit_eV_per_atom": -1.882, "band_gap_with_spin_orbit_eV": 3.46, "least_direct_gap_with_spin_orbit_eV": 3.63, "dimensions_of_bonding": 3, "is_polar": false, "nearest_neighbours_Å": {"P–O": 1.52, "Pb–O": 2.24}, "neighbours": {"Pb1": "5 O (4 at 2.36 to 2.57 and 1 at 3.01 Å) [3 more O at 3.12 to 3.18 Å]", "Pb2": "5 O at 2.27 to 2.76 Å [1 more O at 3.10 Å]", "Pb3": "5 O at 2.24 to 2.69 Å", "Pb4": "6 O at 2.26 to 2.88 Å [1 more O at 3.28 Å]", "P1 and P2": "4 O at 1.52 to 1.57 Å", "O1, O2 and O6": "1 P at 1.55 to 1.57 Å and 2 Pb at 2.36 to 2.57 Å", "O3": "1 P at 1.52 Å and 1 Pb at 2.50 Å (P–O–Pb 159°)", "O4": "1 P at 1.54 Å and 3 Pb (1 at 2.45, 1 at 2.69 and 1 at 2.80 Å)", "O5": "4 Pb at 2.24 to 2.48 Å", "O7": "1 P at 1.55 Å and 3 Pb (1 at 2.53, 1 at 2.61 and 1 at 3.01 Å)", "O8 and O9": "1 P at 1.54 to 1.55 Å and 2 Pb (1 at 2.41 to 2.43 and 1 at 2.76 to 2.88 Å)"}, "shortest_distances_of_other_pairs_Å": {"Pb–P": 3.22, "Pb–Pb": 3.51}, "lowest_mixture_of_other_formulas": [{"formula": "Pb3(PO4)2", "space_group": "C2/c", "share_of_atoms": 0.693, "formation_energy_eV_per_atom": -2.068, "structure_is_from": "the Materials Project"}, {"formula": "Pb8O5(PO4)2", "space_group": "C2/m", "share_of_atoms": 0.307, "formation_energy_eV_per_atom": -1.719, "structure_is_from": "the Materials Project"}], "energy_above_that_mixture_meV_per_atom": -5}, "measured": ["Measured at an unlisted temperature: a = 9.489 Å, b = 7.140 Å, c = 14.408 Å and β = 104.55° (Zeitschrift für Kristallographie 218, 357, 2003; COD 8103818). The relaxed volume is 1.9% larger. In the measured cell, the relaxed fractional coordinates put every atom within 0.11 Å of its measured place.", "Measured: volume 15.75 Å³/atom (diffraction)."], "notes_on_the_results": {"notes": ["Through its 5 to 6 O, each Pb shares a face with 0 to 1 Pb, edges with 0 to 2 Pb and 0 to 1 P, and corners with 2 to 6 Pb (Pb–O–Pb 93 to 140°) and 2 to 4 P. Through its 4 O, P1 shares an edge with 1 Pb, and corners with 6 Pb. Through its 4 O, P2 shares an edge with 1 Pb, and corners with 7 Pb.", "The relaxed crystal is itself among the listed phases, one from the Materials Project, and the Materials Project or the COD lists a sample in its space group.", "No moments survive from a start with parallel spins.", "The band gap is indirect, from a point near k = (0, 0.43, 0) to the zone-boundary point k = (0.5, 0, 0). The least direct gap lies at the zone-boundary point k = (0.5, 0, 0). Here k is in the reciprocal axes of the conventional cell.", "Its band edges weren't searched for again with spin–orbit coupling, so its gap with that may be too wide."]}, "run_times": {"relaxation_and_ground_state": ["The learned potential PET-MAD, first guess at the structure, which DFT may not use (60 atoms): 28 s on 4 vCPUs (AMD EPYC).", "r²SCAN single point, 3 runs (60 atoms): from 14 s (9 k-points) to 26 s (50 k-points) on 16 vCPUs (AMD EPYC), summing to 62 s.", "r²SCAN relaxation (60 atoms, 12 k-points, 8 steps): 30 s on 16 vCPUs (AMD EPYC).", "r²SCAN single point with band energies, 3 runs (60 atoms, 12 k-points): from 21 s (bands at 10 k-points) to 36 s (bands at 55 k-points) on 16 vCPUs (AMD EPYC), summing to 82 s.", "r²SCAN+SOC single point with band energies (60 atoms, 9 k-points, bands at 13 k-points): 80 s on 16 vCPUs (AMD EPYC).", "Together these used 70 vCPU-minutes."]}}